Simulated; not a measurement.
{"series": "Fluorite oxides with 6 Yb on cation sites and 3 anion vacancies, in a cell of 32 formula units, stress-free", "what_changes": "the host", "about": "These values are gathered from the members' own records, and the series may have further members that aren't given here. A pair of members is compared in the methods that have both. The methods disagree on it if two put it in opposite orders, each by more than any stated margin, and it's otherwise too close to tell if one is within that margin. Signs are counted likewise. A percentage is null where the mean size is within the margin. Agreement between methods doesn't show that they're right.", "quantities": [{"quantity": "the monoclinic (P2₁/c) phase's energy over the polar phase's, in meV per formula unit"}, {"quantity": "the tetragonal (P4₂/nmc) phase's energy over the polar phase's, in meV per formula unit"}, {"quantity": "the polar phase's gap, in eV", "methods_and_checks": ["DFT, from structures that the learned potential PET-MAD proposed. Each semilocal functional has its own relaxations, and any other method is a single point on those of r²SCAN+rVV10. The gap counts a defect's level. The nearest checks against measurements follow. The HSE06 gap, against a film of Hf0.5Zr0.5O2: 6% too high on 1 value (mark 10%). This met our marks."], "members": [{"member": "Hf0.5Zr0.5O2", "note": "Its own record lists a doubt. The cell that is listed as the polar phase is strongly distorted, and lies 33% of the way to the tetragonal phase.", "r²SCAN+rVV10": 3.81, "r²SCAN": 3.86, "PBEsol": 3.39, "LDA": 3.35, "HSE06": 4.89}, {"member": "HfO2", "note": "The polar phase isn't kept in LDA. Its own record lists a doubt. The cell that is listed as the polar phase is strongly distorted, and lies 39% of the way to the tetragonal phase. Of two searches for the stress-free polar phase, before any neutral vacancy was added, the less distorted cell was kept, which lay 39% of the way to another phase or variant. The other, at 45%, was 20 meV per formula unit lower in r²SCAN+rVV10.", "r²SCAN+rVV10": 4.53, "r²SCAN": 4.55, "PBEsol": 4.02, "HSE06": 5.66}, {"member": "ZrO2", "note": "Its own record lists a doubt. The cell that is listed as the polar phase is strongly distorted, and lies 40% of the way to the tetragonal phase.", "r²SCAN+rVV10": 4.05, "r²SCAN": 4.07, "PBEsol": 3.59, "LDA": 3.57, "HSE06": 5.12}], "agreement": {"margin": 0.03, "all methods": {"on_each_member's_sign": {"agree": 3, "disagree": 0}, "on_each_pair's_order": {"agree": 3, "disagree": 0}}, "r²SCAN against r²SCAN+rVV10": {"on_each_member's_sign": {"agree": 3, "disagree": 0}, "on_each_pair's_order": {"agree": 3, "disagree": 0}, "mean_difference": 0.03, "mean_absolute_difference_as_percent_of_the_mean_size": 0.7, "mean_absolute_difference_in_changes_between_members_as_percent_of_their_mean_size": 4.2}, "PBEsol against r²SCAN+rVV10": {"on_each_member's_sign": {"agree": 3, "disagree": 0}, "on_each_pair's_order": {"agree": 3, "disagree": 0}, "mean_difference": -0.463, "mean_absolute_difference_as_percent_of_the_mean_size": 11.2, "mean_absolute_difference_in_changes_between_members_as_percent_of_their_mean_size": 12.5}, "HSE06 against r²SCAN+rVV10": {"on_each_member's_sign": {"agree": 3, "disagree": 0}, "on_each_pair's_order": {"agree": 3, "disagree": 0}, "mean_difference": 1.09, "mean_absolute_difference_as_percent_of_the_mean_size": 26.5, "mean_absolute_difference_in_changes_between_members_as_percent_of_their_mean_size": 8.3}, "LDA against r²SCAN+rVV10": {"on_each_member's_sign": {"agree": 2, "disagree": 0}, "on_each_pair's_order": {"agree": 1, "disagree": 0}, "mean_difference": -0.47, "mean_absolute_difference_as_percent_of_the_mean_size": 12.0, "mean_absolute_difference_in_changes_between_members_as_percent_of_their_mean_size": 8.3}}}]}